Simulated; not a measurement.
{"series": "Se in place of N at the dislocations of GaN", "what_changes": "the dislocation", "about": "These values are gathered from the members' own records, and the series may have further members that aren't given here. A pair of members is compared in the methods that have both. The methods disagree on it if two put it in opposite orders, each by more than any stated margin, and it's otherwise too close to tell if one is within that margin. Signs are counted likewise. A percentage is null where the mean size is within the margin. Agreement between methods doesn't show that they're right.", "quantities": [{"quantity": "the binding energy at the best place found, with the Fermi level at mid-gap unless a note says otherwise, in eV (positive for attraction)", "methods_and_checks": ["Plane-wave PAW DFT, on periodic arrays of dislocations 1 to 4 nm apart. r²SCAN relaxed the structures, and the other methods are single points. This kind of calculation missed its small check against measurements. In Si, r²SCAN binds neutral O 44% and neutral B 90% more strongly than measured, and neutral Au 53% more weakly, though measurements average over sites. A weaker check of sites, mostly against images of nitride alloys, passed with 9 of 10: in eight cases in GaN, AlN and diamond (four from one experiment) r²SCAN puts the solute on the observed side of the core, as its size alone would, and in GaN it picks the dislocation that gathers more Al, but not the one that gathers more Mg. Binding energies in other hosts, and the charge levels, are unchecked."], "members": [{"member": "perfect basal screw dislocation (shuffle set)", "note": "Its charge is +1 at the core and +1 in the perfect crystal.", "r²SCAN": 1.14, "HSE06": 1.2, "dielectric-dependent r²SCAN hybrid": 1.2}, {"member": "threading edge (a-type) dislocation (5/7 ring)", "note": "Its charge is +1 at the core and +1 in the perfect crystal. Its Fermi level is 51% of the way up the gap.", "r²SCAN": 2.25, "HSE06": 2.28, "dielectric-dependent r²SCAN hybrid": 2.36}, {"member": "threading edge (a-type) dislocation (8 ring)", "note": "Its charge is +1 at the core and +1 in the perfect crystal. Its record lists doubts.", "r²SCAN": 2.86, "HSE06": 2.85, "dielectric-dependent r²SCAN hybrid": 2.82}, {"member": "threading screw (c-type) dislocation", "note": "Its charge is +1 at the core and +1 in the perfect crystal.", "r²SCAN": 2.17, "HSE06": 2.2, "dielectric-dependent r²SCAN hybrid": 2.23}, {"member": "threading mixed (a+c) dislocation", "note": "Its charge is +1 at the core and +1 in the perfect crystal. Its record lists doubts."}]}]}